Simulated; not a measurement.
{"fragment": "HCHO", "formula": "CH2O", "covered_by": "Me-amd*, 4 in the cell, or 2.5 a nm²", "abbreviations": {"Me-amd": "N,N'-dimethylacetamidinate, C4H9N2"}, "face": "Ir(111)", "about": "Part of a network of reactions for the thermal atomic layer deposition of Ir on itself. The slab was cut from the crystal at rev-vdW-DF2's lattice (a = 3.859 Å), and is 11.1 Å thick, with its lowest 67% of atoms held. In rev-vdW-DF2's tests of this slab with Cl, CO and an adatom, a finer k-mesh than the energies' moved an energy of adsorption by up to 0.02 eV (1.0%), a wider cell (where the site was the same) by 0.05 eV (2.3%), and more held layers by 0.06 eV (2.9%), where the percentages are of those energies' mean size.", "method": "Plane-wave PAW DFT in our DFT code. rev-vdW-DF2 made the structures and vibrations, from starts that learned potentials proposed, and r²SCAN+rVV10, optB88-vdW and RPBE are single points on those structures. optB88-vdW is close kin to rev-vdW-DF2, so their agreement shows little. RPBE has no dispersion, so it binds large fragments too weakly, to the slab and to each other. A star marks what is adsorbed. Energies are electronic, with no zero-point energy unless they say so. PET-MAD ran with D3 dispersion. The slab is Ir150, with its lowest 100 atoms held, in a cell of 1.61 nm² by 30 Å, with a dipole correction. Its k-mesh is 2×2 shifted for structures and 3×3 shifted for energies, which are extrapolated from a Gaussian smearing of 0.2 eV. Each energy had a search for lower electronic states. rev-vdW-DF2's also tested for a magnet, and the other methods have spin only where it found one. In a bond or a structure the slab's atoms are marked (s) and the layer's (l), and z is from the slab's highest atom under the layer alone. Atoms count as bonded within 1.22 times the sum of their covalent radii plus 0.1 Å, and hollows of different stacking aren't told apart. Wavenumbers are with the slab held still, so by the reduced mass the stretch of a bond to one of its atoms is too low, by up to about half where that atom is much the lighter. The layer is held still too, so the stretch of a heavy atom's bond to one of its light atoms can be several times too low. The layer's copies are spectators, and whatever the equation names is added to them. Every structure has that same count, which stay whole on the slab but are arranged anew, and its energy is taken against the layer alone, as its own search arranged it, which needn't be the lowest way. What is added can squeeze the spectators into the rest of a small cell, which can cost more than on a wide face at this coverage. Only a metal atom that is added, bare or in a complex, may bond to spectators, and not if one of its ligands is their like. Any other bond to one counts as another species, and so as another step. Whether such a layer would form, or last at a process's temperature, isn't tested here.", "the_layer_alone_in_rev-vdW-DF2": {"copies_by_their_bonds": {"N to 1 Ir (×2)": 4}}, "known_errors": ["Against 9 binding energies of H, O and small molecules on Ru, Rh and Ir, derived from measurements, the mean absolute error was 0.33 eV (29% of the mean size) in rev-vdW-DF2, 0.49 (43%) in r²SCAN+rVV10, 0.33 (29%) in optB88-vdW and 0.29 (25%) in RPBE. In rev-vdW-DF2, all of them were too strong. RPBE's error is mostly that of NH₃ and two alkanes, which it binds too weakly or not at all. In rev-vdW-DF2, 7 differences between them of over 0.2 eV (0.61 on average) were 25% off, and 100% had the right sign. So rev-vdW-DF2 missed our pass mark (0.2 eV and 25%, with differences under 50% off and 85% right in sign). Trends between faces are barely tested. No measured case had a halogen, a precursor or a large ligand, or was on Mo or a compound.", "That check is of clean faces. Among spectators only two values were checked, water's binding among O on Ru and CO's barrier to burning among O on Rh (with 0.44 of a layer, against the measured 0.5), and the mean absolute error was 0.18 eV (20% of the mean size) in rev-vdW-DF2, 0.33 (37%) in r²SCAN+rVV10, 0.18 (21%) in optB88-vdW and 0.27 (30%) in RPBE. These are too few for a pass.", "A lower arrangement may exist. A fragment that is no step's reactant has seldom had such a start.", "Of 161 random states and tops on covered faces, a search twice as long from another seed found one lower by over 0.1 eV for 29 (18%), by 1.12 eV at most, and only a higher one for 25. It found one for 1 of the 2 that had none.", "In 14 random cases with no spin in the narrower cells, VASP's r²SCAN+rVV10 gave the saddles' heights over their two ends within 0.008 eV of this program's on average (1.0% of their mean size), and 0.04 eV at worst."], "search": "The learned potential PET-MAD relaxed 73 starts, and then 32 changes to the lowest. Some were set aside, as it broke up (3 starts); it bonded to a spectator (1 start). Another learned potential relaxed the lowest again. DFT relaxed 4 of the proposed structures.", "reaction": "HCHO(g) → HCHO*", "its_energy_eV": {"covered": {"rev-vdW-DF2": -1.11, "r²SCAN+rVV10": -1.33, "optB88-vdW": -1.12, "RPBE": -0.27, "range": "1.06 eV, 111% of their mean size (0.22 eV without RPBE)", "signs": "agree"}}, "in_rev-vdW-DF2": {"bonded": "C to 1 Ir; O to 1 Ir", "bonds_to_the_slab_Å": {"C1–Ir(s)": [2.13], "O4–Ir(s)": [2.03]}, "own_bonds_Å": {"C1–H2": 1.1, "C1–H3": 1.11, "C1–O4": 1.4}, "bader_charge_e": -0.56, "bader_charges_e": {"C1": 0.4, "H2": 0.01, "H3": -0.01, "O4": -0.96}, "work_function_eV": {"the_layer_alone": 3.1, "with_it": 3.12}, "wavenumbers_cm-1": "103 164 247 421 552 644 922 1103 1116 1390 2837 2917", "to_the_nearest_spectators_Å": ["H3–H(l) 2.36", "H2–N(l) 2.43", "O4–C(l) 2.81"], "structure_Å": "C1 0.00 0.00 1.96; H2 -0.97 0.11 2.48; H3 0.62 -0.78 2.45; O4 0.67 1.22 1.91; Ir(s) -0.39 -0.66 -0.02; Ir(s) 0.89 1.66 -0.06; H(l) 2.29 -2.26 3.23; N(l) -3.15 -0.88 2.04; C(l) 2.88 2.77 2.67"}, "notes": ["So that value says nothing of the layer's effect, and isn't given."], "run_times": ["a search for a fragment's layers with the learned potential PET-MAD (270 atoms): 10,262 s on 16 vCPUs (AMD EPYC).", "anneals by molecular dynamics, and relaxations with a learned potential, and not DFT (210 atoms): 48 s on one shared H100.", "relaxations with a learned potential, and not DFT, 2 runs (210 to 214 atoms): 1 to 2 s each on one shared H100.", "rev-vdW-DF2 relaxation of a slab in our DFT code, 8 runs (210 to 214 atoms): 426 to 897 s each on 16 vCPUs (AMD EPYC, Intel Xeon).", "rev-vdW-DF2 single point on a slab in our DFT code, with a search for lower electronic states, 3 runs (210 to 214 atoms): 997 to 1,086 s each on 32 vCPUs (AMD EPYC, Intel Xeon).", "a search for a fragment's poses with the learned potential PET-MAD (154 atoms): 419 s on 16 vCPUs (AMD EPYC).", "a search for a fragment's poses among spectators with the learned potential PET-MAD (214 atoms): 1,308 s on 16 vCPUs (Intel Xeon).", "r²SCAN+rVV10 single point on a slab in our DFT code, with a search for lower electronic states, 2 runs (210 to 214 atoms): 530 to 612 s each on 32 vCPUs (AMD EPYC, Intel Xeon).", "optB88-vdW single point on a slab in our DFT code, with a search for lower electronic states, 2 runs (210 to 214 atoms): 194 to 196 s each on 32 vCPUs (Intel Xeon).", "RPBE single point on a slab in our DFT code, with a search for lower electronic states, 2 runs (210 to 214 atoms): 149 to 217 s each on 32 vCPUs (AMD EPYC, Intel Xeon).", "rev-vdW-DF2 single point on a slab in our DFT code, with a search for lower electronic states (210 atoms): 254 s on 16 vCPUs (Intel Xeon).", "rev-vdW-DF2 force constants of an adsorbate by finite differences in our DFT code (214 atoms): 1,552 s on 16 vCPUs (AMD EPYC)."]}